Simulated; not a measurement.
{"formula": "CsTlBeBr4", "space_group": "P2_1/m", "property": "orbital make-up of the electronic states", "method": {"name": "r²SCAN+rVV10, with Löwdin's projections of the states", "program": "our DFT code", "known_error": "In our tests on 61 crystals, our DFT code and VASP agreed within 0.05 eV on a centre and 1 point on a share nine times in ten, but another choice of orbitals often changes a share by 10 to 60% of itself, and typically moves a centre by 0.1 eV, or by 0.3 for an early metal's d and 0.7 for a metal's p."}, "notes": ["Our DFT code projects the states on free atoms' orbitals, made orthogonal by Löwdin's method, and our own script averages over energy, so counts and shares are approximate.", "A shell's centre is the mean energy of the middle 80% of its filled states, over all its element's atoms, and its marks are the means around their 10% and 90% points. Its count includes its share of the bonds, so a formally empty shell has one too.", "Energies are from the valence-band top, and states are counted down to −17 eV. A shell may have gaps between its marks, so its centre is a mean and needn't be a level. Weight in a distant band can pull a mark far out, and the centre too.", "The shares of the highest filled and the lowest empty state are means over any states that are degenerate with them. Those within 0.3 eV can differ, since a flatter band nearby can outweigh that state.", "The rest of the states lies in shells that aren't named, such as most elements' outer s, or in no orbital, as between the atoms. Most metals' empty p shells aren't projected on, so their neighbours' counts and shares take in part of that weight.", "The empty d shell of Cs isn't projected on, so the other atoms' shares take in part of that weight.", "These states are calculated without spin–orbit coupling, which would split Br 4p, Cs 5p and Tl 6p.", "The remaining notes are on the crystal's structure and ground state.", "Without spin–orbit coupling, the gap in r²SCAN+rVV10 of a halide of Tl or Pb is typically about 10% too narrow.", "With spin–orbit coupling a gap in r²SCAN+rVV10 is usually too narrow, so it needn't be nearer the real one than the gap without."], "structure": {"cell": {"a": 6.611, "b": 7.237, "c": 9.776, "beta": 107.06}, "sites": [["Cs", "2e", 0.2505, 0.25, 0.3932], ["Tl", "2e", 0.6704, 0.25, 0.9728], ["Be", "2e", 0.1241, 0.25, 0.7803], ["Br", "2e", 0.1802, 0.25, 0.0159], ["Br", "2e", 0.7864, 0.25, 0.6674], ["Br", "4f", 0.2726, 0.0028, 0.7249]], "relaxed_in": "r²SCAN+rVV10", "starting_structure": "a calculated one from the Alexandria database"}, "values": {"filled_shells": {"Cs 5p": {"electrons_per_atom": 6.0, "centre_eV": -6.97, "lower_mark_eV": -7.0, "upper_mark_eV": -6.8}, "Tl 6s": {"electrons_per_atom": 1.9, "centre_eV": -3.19, "lower_mark_eV": -4.5, "upper_mark_eV": -0.3}, "Tl 6p": {"electrons_per_atom": 0.8, "centre_eV": null, "lower_mark_eV": null, "upper_mark_eV": -1.1}, "Br 4p": {"electrons_per_atom": 5.4, "centre_eV": -1.62, "lower_mark_eV": -3.5, "upper_mark_eV": -0.6}}, "shares_within_0.3_eV_of_the_valence_band_top_percent": {"Br 4p": 70, "Tl 6s": 28, "Tl 6p": 1, "the rest": 1}, "shares_within_0.3_eV_of_the_conduction_band_bottom_percent": {"Tl 6p": 80, "Br 4p": 8, "the rest": 11}, "shares_of_the_highest_filled_state_percent": {"Br 4p": 68, "Tl 6s": 30, "the rest": 1}, "shares_of_the_lowest_empty_state_percent": {"Tl 6p": 82, "Br 4p": 7, "the rest": 11}}, "ground_state": {"method": "r²SCAN+rVV10", "program": "our DFT code", "energy_above_hull_meV_per_atom": 0, "magnetic_order": "none"}, "notes_on_the_results": {"notes": ["Part of Tl 6p lies far down, among the s bands, which pull its lower mark down to −14.1 eV, and can pull its centre too, which comes out at −3.70 eV, so neither is given as a value.", "The highest energy at which Cs 5p holds most of the states is −6.83 eV, and the next band begins 2.15 eV above that."]}, "run_times": {"this_property": ["Our DFT code, r²SCAN+rVV10 single point with density of states (14 atoms, 48 k-points, 432-point k-mesh for the density of states): 28 s on 16 vCPUs (AMD EPYC)."]}}